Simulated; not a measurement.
{"formula": "V2RuN", "space_group": "P6_3/mmc", "property": "electric field gradients and quadrupole couplings", "method": {"name": "r²SCAN", "program": "dft", "known_error": "In our tests on 74 crystals, 83 quadrupole couplings of various elements lay typically 10% from the measured ones, and within 25% four times in five, though small ones can be far off."}, "notes": ["The gradients are for atoms at rest. Vzz is the tensor's principal value of largest size. A coupling is the size of eQVzz/h, for the isotope's tabulated quadrupole moment Q (Stone, IAEA, INDC(NDS)-0833, 2021)."], "caution": "Some of these results are doubtful; see the notes after them.", "values": {"sites": {"V": {"Vzz_1e21_V_per_m2": -1.68, "asymmetry": 0.0, "Vzz_axis": "along c", "isotope": "51V", "quadrupole_coupling_size_MHz": 2.11, "highest_NQR_line_MHz": 0.452}, "Ru": {"Vzz_1e21_V_per_m2": -4.99, "asymmetry": 0.0, "isotope": "101Ru", "quadrupole_coupling_size_MHz": 55.5, "highest_NQR_line_MHz": 16.7}, "N": {"Vzz_1e21_V_per_m2": 0.09, "asymmetry": 0.0, "isotope": "14N", "quadrupole_coupling_size_MHz": 0.047, "highest_NQR_line_MHz": 0.035}}}, "structure": {"cell": {"a": 2.829, "c": 12.829}, "sites": [["V", "4f", "1/3", "2/3", 0.5874], ["Ru", "2c", "1/3", "2/3", 0.25], ["N", "2a", 0, 0, 0]], "relaxed_in": "r²SCAN", "starting_structure": "a calculated one, made by putting other elements into a structure from the Materials Project or the Crystallography Open Database and relaxing it with the learned potential PET-OMat"}, "ground_state": {"method": "r²SCAN", "program": "dft", "energy_above_hull_meV_per_atom": 48, "magnetic_order": "none"}, "notes_on_the_results": {"notes": ["By Löwdin's projections, V's d orbitals hold 3.84 electrons, and dxy + dx²−y² − (dxz + dyz)/2 − dz² is −0.01, with z along the axis of Vzz. These counts move charge from anions to cations, so they compare only between sites with like neighbours, and to about 0.03 electron. A positive imbalance makes Vzz more positive, but uneven p orbitals, which aren't counted, often outweigh it.", "At Ru and N, a coarser mesh of k-points may change the gradient by up to a quarter, or by 0.04 × 10²¹ V/m² where it is small."]}, "run_times": {"this_property": ["r²SCAN single point with electric field gradients (8 atoms, 5,887 k-points): 9 s on 16 vCPUs (AMD EPYC).", "r²SCAN single point with electric field gradients (8 atoms, 2,420 k-points): 15 s on 4 vCPUs (AMD EPYC).", "r²SCAN single point (8 atoms, 1,156 k-points): 17 s on 4 vCPUs (AMD EPYC).", "Together these used 4.5 vCPU-minutes."]}}